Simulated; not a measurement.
{"material": "amorphous SiO₂/largely crystalline HfO₂ with an oxide layer of 50% Al and 50% Mg", "family": "dipole layers between amorphous silica and largely crystalline hafnia", "design": {"dopant": "Al", "codopant": "Mg", "share": 50}, "added_cations_1e14_per_cm2": {"Al": 3.63, "Mg": 3.63}, "method": "Learned potentials made this structure. NEP89 quenched the two films, and PET-MAD relaxed them, and then, with every mass set to 25 u, melted the middle of the stack at 5000 K, held it at 3200 K for 4.5 ps, cooled it to 1400 K in 9 ps and then to 100 K, and relaxed it. r²SCAN at 500 eV (PAW, Γ point, dipole correction) then relaxed it for up to 12 steps, towards 0.12 eV/Å. Atoms tagged 0 stayed where the potentials put them, and those tagged 2 moved as one body. The undoped stacks' and crystalline oxides' values were calculated beforehand in the DFT code, with the same PAW files. A threshold shift is the vacuum step of a blank, which is the same stack with a layer of HfO₂, less this stack's.", "check_against_measurements": "This method missed its check: for six elements, differences between mean shifts were 0.32 V off, where 0.25 was allowed and predicting no change gives 0.44. That supports a large change's direction, and not its size. The other quantities are unchecked. Measured with Al alone, in other stacks: +40 mV for each 10¹⁴/cm² (Suarez-Segovia et al., IEEE Electron Device Letters), and +0.12 V for 0.56 nm of its oxide (Zheng et al., IEEE Transactions on Electron Devices, 2022).", "limits": "There is no silicon channel, gate metal or fixed charge, and the layer was put at the interface by hand. The potentials have no explicit long-range electrostatics. PET-MAD's energies favour large dipoles more than r²SCAN's do, so it probably exaggerates differences between layers. The slab's free faces can set its gap. The melt's height is fixed by an assumed volume for each oxide, which the added thickness mostly repeats.", "note": "This is one small glass. Its step scatters from glass to glass by 0.6 to 1.2 V, depending on the layer, so only the mean of many is a prediction. A state's shares are as the DFT code divides it among the atoms, and another division would give other shares.", "zero_of_the_shifts": "The blank only adds HfO₂ to HfO₂, which should shift nothing, yet its vacuum step lies 0.26 ± 0.05 V from that of the stack with no layer, for an unknown cause. So the zero of these shifts is unsure by about that much, and those from the blank were mostly more negative than the measured ones.", "threshold_shift_of_all_cells_V": {"mean": -0.264, "standard_error": 0.083, "cells": 128, "mean_from_the_stack_with_no_layer": 0.0}, "r2SCAN": {"vacuum_step_hafnia_less_silica_eV": -1.335, "slab_gap_eV": 4.311, "highest_filled_state_shares": {"O": 0.94, "Si": 0.01, "Hf": 0.04, "Mg": 0.01, "Al": 0.01}, "lowest_empty_state_shares": {"O": 0.4, "Si": 0.0, "Hf": 0.6, "Mg": 0.0, "Al": 0.0}, "threshold_shift_V": 0.319, "largest_force_left_eV_per_angstrom": 0.103, "dopants": {"Al": {"effective_coordination_number": 4.32, "oxygen_bond_angstrom": 1.818, "share_of_its_oxygens_on_Si": 0.67, "share_of_its_oxygens_on_Hf": 0.33}, "Mg": {"effective_coordination_number": 3.87, "oxygen_bond_angstrom": 2.028, "share_of_its_oxygens_on_Si": 0.47, "share_of_its_oxygens_on_Hf": 0.53}}, "Si_O_Si_bridges": 40, "oxygens_on_one_Si": 15, "O_O_bonds": 0}, "structure_from_the_learned_potentials": {"cell_angstrom": [10.5, 10.5, 28.0], "elements": "O Si O O O Si Si Si Si O O Si O O O O Si O O O O O O Si O Si O O O O O Si O O O O Si O O Si O O Si O Si Si O O O Si Si Si Si O Si Si O Si O O O Si Si O O O O O O O O O O Hf O O O Hf Hf Hf O O O Hf O O O O Hf Hf Hf Hf O Hf Hf O O O O O Hf Hf O O O Hf Hf Hf O O O O O O O Hf O O O O O O O Hf O O Hf Hf Hf O O Hf O O O O Hf O O O O O O Hf O O O Mg Mg O O Al O Al Al O O O Mg Al Mg O", "tags": "100111011111110000011000110101110111101010111000010100011101000001110001222211122121211111112122112221212221222211121112211212122111221122112212111111111111111111", "positions_angstrom": [[5.623, 9.062, 12.582], [4.524, 10.298, 5.773], [1.972, 4.996, 6.319], [2.991, 0.048, 9.424], [0.765, 0.614, 10.872], [4.503, 2.294, 11.921], [3.104, 3.962, 6.89], [9.494, 7.503, 12.187], [5.588, 10.01, 11.27], [1.184, 8.68, 9.879], [7.888, 6.986, 12.506], [2.372, 0.387, 13.031], [0.612, 3.584, 13.209], [7.706, 4.275, 12.981], [4.598, 0.019, 7.411], [3.506, 0.895, 5.11], [0.924, 6.164, 6.785], [7.426, 4.479, 6.166], [9.435, 8.549, 8.483], [1.912, 3.872, 10.758], [6.998, 0.21, 11.211], [1.912, 10.171, 6.715], [0.801, 6.593, 8.354], [9.848, 1.529, 6.118], [10.376, 6.806, 13.317], [7.103, 5.507, 12.158], [3.828, 8.836, 5.549], [6.243, 4.887, 15.064], [4.62, 3.964, 6.222], [5.571, 2.693, 12.989], [3.657, 5.829, 10.703], [0.053, 7.68, 9.327], [3.237, 8.404, 8.068], [4.592, 0.767, 11.45], [5.559, 5.801, 12.505], [3.13, 4.632, 12.941], [1.845, 10.034, 10.425], [7.57, 10.186, 7.367], [8.904, 5.682, 15.162], [2.565, 8.672, 6.593], [9.469, 9.131, 12.353], [9.697, 3.078, 6.524], [7.455, 5.515, 15.879], [3.52, 7.274, 13.092], [3.952, 5.94, 12.333], [2.15, 1.126, 5.993], [9.974, 0.565, 7.431], [9.91, 5.659, 6.401], [6.497, 2.114, 6.754], [3.302, 4.395, 10.004], [7.138, 0.727, 6.183], [8.075, 1.299, 10.736], [8.919, 4.444, 6.872], [8.658, 4.427, 8.491], [4.135, 9.626, 8.696], [7.354, 4.125, 9.416], [5.221, 9.268, 9.845], [1.93, 3.656, 12.397], [6.092, 4.233, 8.369], [2.83, 2.052, 12.617], [2.488, 2.455, 6.889], [8.942, 10.105, 8.249], [6.124, 3.7, 6.825], [1.508, 7.546, 6.111], [8.492, 1.073, 5.338], [7.234, 5.245, 10.559], [8.839, 0.39, 9.634], [9.851, 7.041, 10.654], [3.309, 4.565, 8.355], [6.03, 0.002, 5.237], [0.724, 1.404, 5.26], [4.354, 3.263, 10.62], [3.555, 2.72, 21.072], [5.305, 3.836, 21.353], [0.058, 5.247, 20.871], [5.298, 5.207, 22.822], [5.388, 4.154, 19.128], [5.262, 8.209, 17.27], [7.081, 5.545, 18.861], [7.058, 1.254, 22.463], [7.056, 10.497, 20.881], [5.402, 6.681, 18.74], [1.804, 10.457, 22.835], [5.132, 2.805, 17.463], [7.052, 7.971, 21.064], [5.154, 1.367, 18.937], [1.834, 9.317, 19.08], [1.214, 8.127, 15.338], [1.768, 8.051, 17.303], [3.497, 0.182, 18.759], [10.464, 5.499, 18.708], [1.756, 2.882, 17.675], [3.543, 5.247, 20.872], [8.88, 2.813, 17.268], [8.808, 3.835, 21.356], [8.802, 5.21, 22.823], [1.791, 1.41, 19.085], [8.724, 6.736, 18.886], [8.81, 10.458, 22.833], [5.305, 10.458, 22.836], [5.302, 9.088, 21.363], [3.564, 5.597, 18.693], [3.552, 10.496, 20.879], [3.541, 7.026, 17.136], [0.057, 2.72, 21.074], [3.548, 6.498, 22.457], [1.806, 3.838, 21.36], [0.066, 0.295, 18.753], [0.057, 10.498, 20.875], [0.051, 7.972, 21.067], [5.309, 2.4, 22.882], [1.798, 7.651, 22.886], [8.895, 1.382, 18.884], [1.728, 6.594, 18.801], [7.028, 1.993, 17.556], [3.556, 1.251, 22.463], [8.84, 4.116, 19.229], [8.284, 2.859, 15.24], [10.476, 9.503, 17.192], [1.808, 2.4, 22.89], [5.303, 7.648, 22.885], [3.383, 1.628, 17.114], [0.115, 4.143, 17.225], [7.05, 6.501, 22.452], [8.827, 9.388, 19.208], [7.048, 5.246, 20.867], [8.756, 8.273, 17.46], [8.803, 9.088, 21.359], [0.057, 1.249, 22.463], [0.172, 1.645, 17.065], [3.45, 10.304, 14.109], [7.045, 0.378, 18.796], [7.059, 2.721, 21.069], [8.798, 7.65, 22.884], [8.945, 8.485, 15.235], [1.751, 4.121, 19.26], [1.801, 9.088, 21.36], [3.551, 7.971, 21.073], [3.658, 9.574, 17.018], [3.457, 4.153, 17.31], [1.802, 5.208, 22.833], [8.806, 2.401, 22.89], [7.037, 9.482, 17.312], [0.051, 6.502, 22.457], [8.999, 1.533, 12.028], [7.46, 2.638, 10.071], [5.42, 8.539, 15.134], [0.102, 9.754, 15.188], [7.185, 8.36, 14.041], [7.537, 4.511, 17.185], [10.403, 6.898, 17.027], [4.309, 8.667, 13.742], [5.201, 9.331, 19.15], [10.179, 7.07, 15.078], [6.562, 3.211, 14.416], [2.554, 9.743, 11.891], [7.101, 6.916, 16.723], [0.829, 0.369, 13.611], [4.288, 0.588, 15.666], [10.157, 0.255, 12.174], [9.375, 3.965, 13.929], [5.434, 2.226, 15.541]]}, "structure_after_r2SCAN": {"cell_angstrom": [10.5, 10.5, 28.0], "elements": "O Si O O O Si Si Si Si O O Si O O O O Si O O O O O O Si O Si O O O O O Si O O O O Si O O Si O O Si O Si Si O O O Si Si Si Si O Si Si O Si O O O Si Si O O O O O O O O O O Hf O O O Hf Hf Hf O O O Hf O O O O Hf Hf Hf Hf O Hf Hf O O O O O Hf Hf O O O Hf Hf Hf O O O O O O O Hf O O O O O O O Hf O O Hf Hf Hf O O Hf O O O O Hf O O O O O O Hf O O O Mg Mg O O Al O Al Al O O O Mg Al Mg O", "tags": "100111011111110000011000110101110111101010111000010100011101000001110001222211122121211111112122112221212221222211121112211212122111221122112212111111111111111111", "positions_angstrom": [[5.58, 9.082, 12.495], [4.524, 10.298, 5.773], [1.972, 4.996, 6.319], [2.995, 0.069, 9.376], [0.769, 0.69, 10.739], [4.493, 2.321, 11.813], [3.104, 3.962, 6.89], [9.483, 7.56, 12.094], [5.587, 10.054, 11.214], [1.173, 8.706, 9.831], [7.867, 7.089, 12.405], [2.358, 0.458, 12.92], [0.645, 3.62, 13.216], [7.692, 4.368, 12.854], [4.598, 0.019, 7.411], [3.506, 0.895, 5.11], [0.924, 6.164, 6.785], [7.426, 4.479, 6.166], [9.435, 8.549, 8.483], [1.875, 3.939, 10.738], [6.984, 0.278, 11.245], [1.912, 10.171, 6.715], [0.801, 6.593, 8.354], [9.848, 1.529, 6.118], [10.374, 6.827, 13.189], [7.081, 5.615, 12.063], [3.828, 8.836, 5.549], [6.181, 4.952, 14.903], [4.62, 3.964, 6.222], [5.604, 2.743, 12.817], [3.634, 5.87, 10.657], [0.055, 7.686, 9.302], [3.237, 8.404, 8.068], [4.559, 0.788, 11.366], [5.543, 5.914, 12.426], [3.154, 4.67, 12.9], [1.825, 10.07, 10.344], [7.57, 10.186, 7.367], [8.853, 5.775, 14.983], [2.565, 8.672, 6.593], [9.517, 9.188, 12.226], [9.697, 3.078, 6.524], [7.402, 5.614, 15.678], [3.454, 7.322, 13.016], [3.933, 5.996, 12.278], [2.15, 1.126, 5.993], [9.974, 0.565, 7.431], [9.91, 5.659, 6.401], [6.497, 2.114, 6.754], [3.266, 4.435, 9.979], [7.138, 0.727, 6.183], [8.052, 1.35, 10.714], [8.919, 4.444, 6.872], [8.658, 4.427, 8.491], [4.135, 9.626, 8.696], [7.346, 4.164, 9.401], [5.254, 9.281, 9.806], [1.939, 3.712, 12.366], [6.092, 4.233, 8.369], [2.834, 2.108, 12.527], [2.488, 2.455, 6.889], [8.942, 10.105, 8.249], [6.124, 3.7, 6.825], [1.508, 7.546, 6.111], [8.492, 1.073, 5.338], [7.205, 5.348, 10.471], [8.792, 0.402, 9.627], [9.837, 7.033, 10.594], [3.309, 4.565, 8.355], [6.03, 0.002, 5.237], [0.724, 1.404, 5.26], [4.312, 3.285, 10.53], [3.502, 2.862, 20.82], [5.252, 3.978, 21.102], [0.005, 5.388, 20.62], [5.245, 5.349, 22.57], [5.332, 4.288, 18.876], [5.205, 8.327, 17.09], [7.022, 5.676, 18.621], [7.005, 1.395, 22.211], [7.003, 10.638, 20.629], [5.343, 6.812, 18.533], [1.751, 10.599, 22.583], [5.084, 2.933, 17.223], [7.0, 8.112, 20.812], [5.093, 1.504, 18.695], [1.776, 9.458, 18.842], [1.172, 8.244, 15.138], [1.727, 8.174, 17.09], [3.436, 0.331, 18.524], [10.412, 5.616, 18.468], [1.707, 3.008, 17.412], [3.49, 5.389, 20.62], [8.836, 2.92, 17.061], [8.756, 3.977, 21.104], [8.749, 5.352, 22.571], [1.739, 1.557, 18.839], [8.668, 6.863, 18.66], [8.758, 10.599, 22.581], [5.253, 10.6, 22.584], [5.25, 9.23, 21.111], [3.505, 5.71, 18.443], [3.499, 10.638, 20.627], [3.491, 7.139, 16.91], [0.005, 2.862, 20.822], [3.496, 6.64, 22.205], [1.753, 3.979, 21.108], [0.02, 0.425, 18.511], [0.004, 10.64, 20.623], [-0.002, 8.114, 20.815], [5.256, 2.542, 22.631], [1.745, 7.792, 22.635], [8.853, 1.51, 18.659], [1.671, 6.723, 18.568], [6.981, 2.116, 17.346], [3.504, 1.393, 22.211], [8.796, 4.244, 18.994], [8.248, 2.934, 15.05], [10.413, 9.612, 16.97], [1.755, 2.542, 22.638], [5.25, 7.79, 22.633], [3.333, 1.751, 16.865], [0.061, 4.264, 16.98], [6.997, 6.642, 22.2], [8.768, 9.524, 18.968], [6.995, 5.388, 20.616], [8.696, 8.392, 17.243], [8.75, 9.23, 21.107], [0.004, 1.391, 22.211], [0.125, 1.752, 16.819], [3.433, 10.367, 13.985], [6.993, 0.504, 18.558], [7.006, 2.863, 20.817], [8.746, 7.792, 22.632], [8.895, 8.566, 15.035], [1.709, 4.254, 18.999], [1.748, 9.23, 21.108], [3.498, 8.113, 20.821], [3.606, 9.69, 16.811], [3.41, 4.279, 17.052], [1.749, 5.35, 22.582], [8.754, 2.543, 22.638], [6.989, 9.605, 17.073], [-0.002, 6.644, 22.205], [9.011, 1.598, 11.973], [7.426, 2.687, 10.072], [5.376, 8.637, 14.993], [0.037, 9.845, 14.98], [7.125, 8.46, 13.912], [7.505, 4.619, 16.979], [10.352, 7.005, 16.809], [4.243, 8.72, 13.634], [5.161, 9.476, 18.919], [10.144, 7.152, 14.919], [6.567, 3.297, 14.232], [2.506, 9.78, 11.814], [7.041, 7.017, 16.51], [0.818, 0.476, 13.477], [4.298, 0.676, 15.488], [10.167, 0.32, 12.036], [9.368, 4.055, 13.796], [5.422, 2.305, 15.332]]}, "run_times": ["melt and quench of 2 cells with the learned potential PET-MAD, 64 runs (162 atoms): 2,383 to 5,736 s each on 4 vCPUs (AMD EPYC, Intel Xeon).", "r²SCAN relaxation, 128 runs (162 atoms): 90 to 1,083 s each on 16 vCPUs (AMD EPYC, Intel Xeon).", "HSE06 single point, 4 runs (162 atoms): 473 to 665 s each on 16 vCPUs (AMD EPYC, Intel Xeon)."]}